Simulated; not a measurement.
{"series": "Selective deposition: each precursor on Si(100)-(2×1), with one OH and one H on each dimer, and every OH on the same side of the row", "what_changes": "the precursor", "about": "These values are gathered from the members' own records, and the series may have further members that aren't given here. A pair of members is compared in the methods that have both. The methods disagree on it if two put it in opposite orders, each by more than any stated margin, and it's otherwise too close to tell if one is within that margin. Signs are counted likewise. A percentage is null where the mean size is within the margin. Agreement between methods doesn't show that they're right.", "quantities": [{"quantity": "the whole molecule's adsorption energy, in eV", "methods_and_checks": ["Plane-wave PAW DFT on slabs in the DFT code. Learned potentials proposed the structures, r²SCAN+rVV10 converged them, and any other method is a single point on those. Energies have no zero-point terms. The fastest of the searched reactions is taken for each member, by transition-state theory at 250 °C and 10 Pa, so its sort can change along the series. No rate can exceed the gas's collisions with a site. A star marks what is bound to the surface, and an amorphous face is one small patch, whose sites may not be typical. A product can fall back until its by-product leaves, or until a further step uses it up, which is assumed to take a second. An H atom that splits off an arriving molecule on a metal is assumed not to return. This method's transition states missed our check against measurements: r²SCAN+rVV10 put 18 of 19, mostly of small molecules on silicon and metals, lower against the gas than experiments do, and was off by 0.38 eV on average (76% of their mean size, or 3.7 decades in a rate at 250 °C), and rev-vdW-DF2 by 0.30 eV (59%). A second check judged r²SCAN+rVV10's mean errors by pass marks that we fixed beforehand. Its measurements are mostly of small molecules, and its desorptions mostly of weakly bound ones, near 200 K. The 55 free-energy barriers to desorption from metals were 22% off, mostly too high, which passes, but is no better than guessing one value for all (rev-vdW-DF2 was 30% off, mostly too low, and misses). Without Au and Ag r²SCAN+rVV10's error is 32%, which would miss. The 31 on bare oxides and graphite were 18% off, which passes (rev-vdW-DF2 was 29% off, and misses). The 20 prefactors of desorption were 1.5 decades off, mostly too high, which only just passes, but is no better than guessing one value for all. The 16 free-energy barriers to a first reaction on metals were 26% off, mostly too low, which misses (rev-vdW-DF2 was 26% off, mostly too low, and misses). The 14 free-energy barriers to a layer's decomposition on metals were 51% off, mostly too high, which misses, and is no better than guessing one value for all (rev-vdW-DF2 was 50% off, and misses). The worst was four times too high, in a perfect layer that left its fragments no free site, and 3 more layers gave no value. The 10 chances that a precursor reacts at a collision were 4.2 decades off, too high in 8, which misses, and is no better than guessing one value for all (rev-vdW-DF2 was 4.0 decades off, too high in 8, and misses). About half of those references are our estimates from the dose that saturates a face, whereas the calculation is for its best site. The 12 chances that H₂ or CH₄ reacts at a collision with a metal were 1.6 decades off, too high in 12, which passes (rev-vdW-DF2 was 1.0 decades off, too high in 10, and passes). The 43 full layers' densities were 27% off, which misses. On metals the outcome was right for 42 of 43 molecules that react on heating, and 18 of 27 that leave whole, which misses. Another 5 of its slowest cases hadn't ended. No rate was checked for a precursor of Mo, Ru or Hf, on a native oxide, or for any precursor on a layer. These are calculated steps on ideal slabs, and no forecast of whether or where a film grows, even where the methods agree. A rule that we built on such steps called 22 of 50 published cases of selective deposition rightly (44%), where always saying “no selectivity” gets 25."], "members": [{"member": "Hf(MeCp)₂Me(OMe) [methoxo(methyl)bis(methylcyclopentadienyl)hafnium]", "r²SCAN+rVV10": -1.06, "rev-vdW-DF2": -0.96, "optB88-vdW": -1.23, "HSE06-D3(BJ)": -1.11, "ωB97M-V": -1.13}, {"member": "Hf(NEtMe)₄ [tetrakis(ethylmethylamido)hafnium]", "note": "The bound molecule comes within 2.7 Å of its periodic image, so its energy includes that contact.", "r²SCAN+rVV10": -1.26, "rev-vdW-DF2": -1.14, "optB88-vdW": -1.5, "HSE06-D3(BJ)": -1.29, "ωB97M-V": -1.34}, {"member": "HfCl₄ [hafnium tetrachloride]", "r²SCAN+rVV10": -1.25, "rev-vdW-DF2": -1.05, "optB88-vdW": -1.22, "HSE06-D3(BJ)": -1.36, "ωB97M-V": -1.44}, {"member": "HfCp(NMe₂)₃ [(cyclopentadienyl)tris(dimethylamido)hafnium]", "r²SCAN+rVV10": -0.99, "optB88-vdW": -1.14, "HSE06-D3(BJ)": -1.05, "ωB97M-V": -1.06}, {"member": "Mo(CO)₆ [hexacarbonylmolybdenum]", "r²SCAN+rVV10": -0.49, "rev-vdW-DF2": -0.41, "optB88-vdW": -0.61, "HSE06-D3(BJ)": -0.57, "ωB97M-V": -0.58}, {"member": "MoOCl₄ [tetrachlorooxomolybdenum]", "note": "In r²SCAN+rVV10 the bound molecule closes the slab's gap, so part of an electron has probably moved between them, and the binding may depend more than usual on the cell and the functional. One of its paths starts from a minimum at about -2.6 eV in r²SCAN+rVV10, which lies below the bound molecule but wasn't counted as whole. A molecule that settles there is held more firmly, and may face higher barriers, than is given.", "r²SCAN+rVV10": -1.31, "rev-vdW-DF2": -1.13, "optB88-vdW": -1.32, "HSE06-D3(BJ)": -1.4}, {"member": "MoO₂Cl₂ [dichlorodioxomolybdenum]", "r²SCAN+rVV10": -0.95, "rev-vdW-DF2": -0.83, "optB88-vdW": -0.98, "HSE06-D3(BJ)": -1.05}, {"member": "Ru(PhEt)(Et-chd) [(1-ethyl-1,4-cyclohexadiene)(ethylbenzene)ruthenium]", "note": "The bound molecule comes within 2.4 Å of its periodic image, so its energy includes that contact. The search for poses also met a reacted state (Ru(PhEt)(Et-chd) → RuC₁₆H₂₂(H)*, with what it took from the face in brackets) at about -1.1 eV in r²SCAN+rVV10, below the bound molecule and every product on the surface that is given. No path to it is given, so the molecule may be held more firmly than these values and rates suggest. ", "r²SCAN+rVV10": -0.9, "rev-vdW-DF2": -0.84, "optB88-vdW": -1.12, "HSE06-D3(BJ)": -0.95}, {"member": "Ru(dmbd)(CO)₃ [tricarbonyl(2,3-dimethylbutadiene)ruthenium]", "note": "D3's coefficients for Ru switch near these structures, by a step of about 0.10 eV for each such atom, so HSE06-D3(BJ)'s values are less sure.", "r²SCAN+rVV10": -0.7, "rev-vdW-DF2": -0.63, "optB88-vdW": -0.85, "HSE06-D3(BJ)": -0.73, "ωB97M-V": -0.73}, {"member": "Ru(tmm)(CO)₃ [tricarbonyl(trimethylenemethane)ruthenium]", "r²SCAN+rVV10": -0.56, "rev-vdW-DF2": -0.51, "optB88-vdW": -0.68, "HSE06-D3(BJ)": -0.62, "ωB97M-V": -0.61}, {"member": "RuCp₂ [bis(cyclopentadienyl)ruthenium]", "optB88-vdW": -0.94}]}, {"quantity": "the energy of the fastest reaction's top, from the reactants, in eV"}, {"quantity": "the fastest reaction's barrier from the bound molecule, in eV", "methods_and_checks": ["Plane-wave PAW DFT on slabs in the DFT code. Learned potentials proposed the structures, r²SCAN+rVV10 converged them, and any other method is a single point on those. Energies have no zero-point terms. The fastest of the searched reactions is taken for each member, by transition-state theory at 250 °C and 10 Pa, so its sort can change along the series. No rate can exceed the gas's collisions with a site. A star marks what is bound to the surface, and an amorphous face is one small patch, whose sites may not be typical. A product can fall back until its by-product leaves, or until a further step uses it up, which is assumed to take a second. An H atom that splits off an arriving molecule on a metal is assumed not to return. This method's transition states missed our check against measurements: r²SCAN+rVV10 put 18 of 19, mostly of small molecules on silicon and metals, lower against the gas than experiments do, and was off by 0.38 eV on average (76% of their mean size, or 3.7 decades in a rate at 250 °C), and rev-vdW-DF2 by 0.30 eV (59%). A second check judged r²SCAN+rVV10's mean errors by pass marks that we fixed beforehand. Its measurements are mostly of small molecules, and its desorptions mostly of weakly bound ones, near 200 K. The 55 free-energy barriers to desorption from metals were 22% off, mostly too high, which passes, but is no better than guessing one value for all (rev-vdW-DF2 was 30% off, mostly too low, and misses). Without Au and Ag r²SCAN+rVV10's error is 32%, which would miss. The 31 on bare oxides and graphite were 18% off, which passes (rev-vdW-DF2 was 29% off, and misses). The 20 prefactors of desorption were 1.5 decades off, mostly too high, which only just passes, but is no better than guessing one value for all. The 16 free-energy barriers to a first reaction on metals were 26% off, mostly too low, which misses (rev-vdW-DF2 was 26% off, mostly too low, and misses). The 14 free-energy barriers to a layer's decomposition on metals were 51% off, mostly too high, which misses, and is no better than guessing one value for all (rev-vdW-DF2 was 50% off, and misses). The worst was four times too high, in a perfect layer that left its fragments no free site, and 3 more layers gave no value. The 10 chances that a precursor reacts at a collision were 4.2 decades off, too high in 8, which misses, and is no better than guessing one value for all (rev-vdW-DF2 was 4.0 decades off, too high in 8, and misses). About half of those references are our estimates from the dose that saturates a face, whereas the calculation is for its best site. The 12 chances that H₂ or CH₄ reacts at a collision with a metal were 1.6 decades off, too high in 12, which passes (rev-vdW-DF2 was 1.0 decades off, too high in 10, and passes). The 43 full layers' densities were 27% off, which misses. On metals the outcome was right for 42 of 43 molecules that react on heating, and 18 of 27 that leave whole, which misses. Another 5 of its slowest cases hadn't ended. No rate was checked for a precursor of Mo, Ru or Hf, on a native oxide, or for any precursor on a layer. These are calculated steps on ideal slabs, and no forecast of whether or where a film grows, even where the methods agree. A rule that we built on such steps called 22 of 50 published cases of selective deposition rightly (44%), where always saying “no selectivity” gets 25."], "members": [{"member": "Hf(MeCp)₂Me(OMe) [methoxo(methyl)bis(methylcyclopentadienyl)hafnium]", "note": "O–H* + Hf(MeCp)₂Me(OMe) → O–Hf(MeCp)₂Me* + MeOH.", "r²SCAN+rVV10": 0.5, "rev-vdW-DF2": 0.48, "optB88-vdW": 0.48, "HSE06-D3(BJ)": 0.45, "ωB97M-V": 0.5}, {"member": "HfCl₄ [hafnium tetrachloride]", "note": "O–H* + HfCl₄ → O–HfCl₃* + HCl.", "r²SCAN+rVV10": 0.68, "rev-vdW-DF2": 0.6, "optB88-vdW": 0.62, "HSE06-D3(BJ)": 0.73, "ωB97M-V": 0.8}, {"member": "HfCp(NMe₂)₃ [(cyclopentadienyl)tris(dimethylamido)hafnium]", "note": "O–H* + HfCp(NMe₂)₃ → O–Hf(C₅H₅)(NMe₂)₂* + HNMe₂.", "r²SCAN+rVV10": 0.03, "rev-vdW-DF2": -0.02, "optB88-vdW": 0.01, "HSE06-D3(BJ)": 0.06, "ωB97M-V": 0.12}, {"member": "Mo(CO)₆ [hexacarbonylmolybdenum]", "note": "Mo(CO)₆ → Mo(CO)₅* + CO.", "r²SCAN+rVV10": 1.32, "rev-vdW-DF2": 1.29, "optB88-vdW": 1.29, "HSE06-D3(BJ)": 1.36, "ωB97M-V": 1.42}, {"member": "MoO₂Cl₂ [dichlorodioxomolybdenum]", "note": "O–H* + MoO₂Cl₂ → O–MoO₂Cl* + HCl.", "r²SCAN+rVV10": 0.7, "rev-vdW-DF2": 0.69, "optB88-vdW": 0.72, "HSE06-D3(BJ)": 0.76}, {"member": "Ru(PhEt)(Et-chd) [(1-ethyl-1,4-cyclohexadiene)(ethylbenzene)ruthenium]", "note": "O–H* + Ru(PhEt)(Et-chd) → O–Ru(PhEt)(Et-chd·H)*. The bound molecule comes within 2.4 Å of its periodic image, so its energy includes that contact. The search for poses also met a reacted state (Ru(PhEt)(Et-chd) → RuC₁₆H₂₂(H)*, with what it took from the face in brackets) at about -1.1 eV in r²SCAN+rVV10, below the bound molecule and every product on the surface that is given. No path to it is given, so the molecule may be held more firmly than these values and rates suggest. ", "r²SCAN+rVV10": 1.18, "rev-vdW-DF2": 1.2, "optB88-vdW": 1.15, "HSE06-D3(BJ)": 1.31}, {"member": "Ru(dmbd)(CO)₃ [tricarbonyl(2,3-dimethylbutadiene)ruthenium]", "note": "Ru(dmbd)(CO)₃ → Ru(dmbd)(CO)₂* + CO. Another reaction is quicker, but mostly turns back (O–H* + Ru(dmbd)(CO)₃ → O–Ru(CO)₃(dmbd·H)*). D3's coefficients for Ru switch near these structures, by a step of about 0.10 eV for each such atom, so HSE06-D3(BJ)'s values are less sure.", "r²SCAN+rVV10": 1.72, "rev-vdW-DF2": 1.71, "optB88-vdW": 1.67, "ωB97M-V": 1.64}, {"member": "Ru(tmm)(CO)₃ [tricarbonyl(trimethylenemethane)ruthenium]", "note": "O–H* + Ru(tmm)(CO)₃ → O–Ru(CO)₃(tmm·H)*.", "r²SCAN+rVV10": 1.03, "rev-vdW-DF2": 0.98, "optB88-vdW": 0.95, "HSE06-D3(BJ)": 1.11, "ωB97M-V": 1.28}, {"member": "RuCp₂ [bis(cyclopentadienyl)ruthenium]", "note": "O–H* + RuCp₂ → O–Ru(C₅H₅)* + CpH. Its rate, and any one energy for its whole equation, let the by-product leave as the product takes its settled form, which has more bonds to the face. No barrier to that was searched for, so the rate is an upper limit. In r²SCAN+rVV10 its products lie 0.37 eV above that top, which can matter more to its rate.", "r²SCAN+rVV10": 2.21, "rev-vdW-DF2": 2.11, "optB88-vdW": 2.05, "HSE06-D3(BJ)": 2.39, "ωB97M-V": 2.61}]}, {"quantity": "the fastest reaction's effective free-energy barrier G at 250 °C and 10 Pa, in eV, such that its rate for a site is (kT/h) exp(−G/kT)", "methods_and_checks": ["Plane-wave PAW DFT on slabs in the DFT code. Learned potentials proposed the structures, r²SCAN+rVV10 converged them, and any other method is a single point on those. Energies have no zero-point terms. The fastest of the searched reactions is taken for each member, by transition-state theory at 250 °C and 10 Pa, so its sort can change along the series. No rate can exceed the gas's collisions with a site. A star marks what is bound to the surface, and an amorphous face is one small patch, whose sites may not be typical. A product can fall back until its by-product leaves, or until a further step uses it up, which is assumed to take a second. An H atom that splits off an arriving molecule on a metal is assumed not to return. This method's transition states missed our check against measurements: r²SCAN+rVV10 put 18 of 19, mostly of small molecules on silicon and metals, lower against the gas than experiments do, and was off by 0.38 eV on average (76% of their mean size, or 3.7 decades in a rate at 250 °C), and rev-vdW-DF2 by 0.30 eV (59%). A second check judged r²SCAN+rVV10's mean errors by pass marks that we fixed beforehand. Its measurements are mostly of small molecules, and its desorptions mostly of weakly bound ones, near 200 K. The 55 free-energy barriers to desorption from metals were 22% off, mostly too high, which passes, but is no better than guessing one value for all (rev-vdW-DF2 was 30% off, mostly too low, and misses). Without Au and Ag r²SCAN+rVV10's error is 32%, which would miss. The 31 on bare oxides and graphite were 18% off, which passes (rev-vdW-DF2 was 29% off, and misses). The 20 prefactors of desorption were 1.5 decades off, mostly too high, which only just passes, but is no better than guessing one value for all. The 16 free-energy barriers to a first reaction on metals were 26% off, mostly too low, which misses (rev-vdW-DF2 was 26% off, mostly too low, and misses). The 14 free-energy barriers to a layer's decomposition on metals were 51% off, mostly too high, which misses, and is no better than guessing one value for all (rev-vdW-DF2 was 50% off, and misses). The worst was four times too high, in a perfect layer that left its fragments no free site, and 3 more layers gave no value. The 10 chances that a precursor reacts at a collision were 4.2 decades off, too high in 8, which misses, and is no better than guessing one value for all (rev-vdW-DF2 was 4.0 decades off, too high in 8, and misses). About half of those references are our estimates from the dose that saturates a face, whereas the calculation is for its best site. The 12 chances that H₂ or CH₄ reacts at a collision with a metal were 1.6 decades off, too high in 12, which passes (rev-vdW-DF2 was 1.0 decades off, too high in 10, and passes). The 43 full layers' densities were 27% off, which misses. On metals the outcome was right for 42 of 43 molecules that react on heating, and 18 of 27 that leave whole, which misses. Another 5 of its slowest cases hadn't ended. No rate was checked for a precursor of Mo, Ru or Hf, on a native oxide, or for any precursor on a layer. These are calculated steps on ideal slabs, and no forecast of whether or where a film grows, even where the methods agree. A rule that we built on such steps called 22 of 50 published cases of selective deposition rightly (44%), where always saying “no selectivity” gets 25."], "members": [{"member": "Hf(MeCp)₂Me(OMe) [methoxo(methyl)bis(methylcyclopentadienyl)hafnium]", "note": "O–H* + Hf(MeCp)₂Me(OMe) → O–Hf(MeCp)₂Me* + MeOH. In r²SCAN+rVV10 that rate is 10^0.5 s⁻¹.", "r²SCAN+rVV10": 1.3, "rev-vdW-DF2": 1.37, "optB88-vdW": 1.11, "HSE06-D3(BJ)": 1.2, "ωB97M-V": 1.23}, {"member": "Hf(NEtMe)₄ [tetrakis(ethylmethylamido)hafnium]", "note": "O–H* + Hf(NEtMe)₄ → O–Hf(NEtMe)₃* + HNEtMe. A path with no barrier was found. In r²SCAN+rVV10 that rate is 10^4.1 s⁻¹. The bound molecule comes within 2.7 Å of its periodic image, so its energy includes that contact.", "r²SCAN+rVV10": 0.93, "rev-vdW-DF2": 0.93, "optB88-vdW": 0.93, "HSE06-D3(BJ)": 0.93, "ωB97M-V": 0.93}, {"member": "HfCl₄ [hafnium tetrachloride]", "note": "O–H* + HfCl₄ → O–HfCl₃* + HCl. In r²SCAN+rVV10 that rate is 10^4.0 s⁻¹.", "r²SCAN+rVV10": 0.94, "rev-vdW-DF2": 1.02, "optB88-vdW": 0.94, "HSE06-D3(BJ)": 0.93, "ωB97M-V": 0.93}, {"member": "HfCp(NMe₂)₃ [(cyclopentadienyl)tris(dimethylamido)hafnium]", "note": "O–H* + HfCp(NMe₂)₃ → O–Hf(C₅H₅)(NMe₂)₂* + HNMe₂. In r²SCAN+rVV10 that rate is 10^4.1 s⁻¹.", "r²SCAN+rVV10": 0.93, "rev-vdW-DF2": 0.93, "optB88-vdW": 0.93, "HSE06-D3(BJ)": 0.93, "ωB97M-V": 0.93}, {"member": "Mo(CO)₆ [hexacarbonylmolybdenum]", "note": "Mo(CO)₆ → Mo(CO)₅* + CO. In r²SCAN+rVV10 that rate is 10^-8.9 s⁻¹.", "r²SCAN+rVV10": 2.28, "rev-vdW-DF2": 2.33, "optB88-vdW": 2.13, "HSE06-D3(BJ)": 2.23, "ωB97M-V": 2.29}, {"member": "MoOCl₄ [tetrachlorooxomolybdenum]", "note": "O–H* + MoOCl₄ → O–MoOCl₃* + HCl. The total spin changes on its way, and that crossing wasn't calculated. In r²SCAN+rVV10 that rate is 10^4.2 s⁻¹. In r²SCAN+rVV10 the bound molecule closes the slab's gap, so part of an electron has probably moved between them, and the binding may depend more than usual on the cell and the functional. One of its paths starts from a minimum at about -2.6 eV in r²SCAN+rVV10, which lies below the bound molecule but wasn't counted as whole. A molecule that settles there is held more firmly, and may face higher barriers, than is given.", "r²SCAN+rVV10": 0.92, "rev-vdW-DF2": 0.92, "optB88-vdW": 0.92, "HSE06-D3(BJ)": 0.92}, {"member": "MoO₂Cl₂ [dichlorodioxomolybdenum]", "note": "O–H* + MoO₂Cl₂ → O–MoO₂Cl* + HCl. In r²SCAN+rVV10 that rate is 10^1.6 s⁻¹.", "r²SCAN+rVV10": 1.19, "rev-vdW-DF2": 1.3, "optB88-vdW": 1.17, "HSE06-D3(BJ)": 1.14}, {"member": "Ru(PhEt)(Et-chd) [(1-ethyl-1,4-cyclohexadiene)(ethylbenzene)ruthenium]", "note": "O–H* + Ru(PhEt)(Et-chd) → O–Ru(PhEt)(Et-chd·H)*. No value is given, since a reaction is crossed far faster than any lasts, so that the rate would rest on what happens next. The bound molecule comes within 2.4 Å of its periodic image, so its energy includes that contact. The search for poses also met a reacted state (Ru(PhEt)(Et-chd) → RuC₁₆H₂₂(H)*, with what it took from the face in brackets) at about -1.1 eV in r²SCAN+rVV10, below the bound molecule and every product on the surface that is given. No path to it is given, so the molecule may be held more firmly than these values and rates suggest. "}, {"member": "Ru(dmbd)(CO)₃ [tricarbonyl(2,3-dimethylbutadiene)ruthenium]", "note": "Ru(dmbd)(CO)₃ → Ru(dmbd)(CO)₂* + CO. Another reaction is quicker, but mostly turns back (O–H* + Ru(dmbd)(CO)₃ → O–Ru(CO)₃(dmbd·H)*). In r²SCAN+rVV10 that rate is 10^-11.4 s⁻¹. D3's coefficients for Ru switch near these structures, by a step of about 0.10 eV for each such atom, so HSE06-D3(BJ)'s values are less sure.", "r²SCAN+rVV10": 2.54, "rev-vdW-DF2": 2.6, "optB88-vdW": 2.35, "HSE06-D3(BJ)": 2.56, "ωB97M-V": 2.44}, {"member": "Ru(tmm)(CO)₃ [tricarbonyl(trimethylenemethane)ruthenium]", "note": "O–H* + Ru(tmm)(CO)₃ → O–Ru(CO)₃(tmm·H)*. In r²SCAN+rVV10 that rate is 10^-6.1 s⁻¹.", "r²SCAN+rVV10": 1.99, "rev-vdW-DF2": 2.05, "optB88-vdW": 1.82, "HSE06-D3(BJ)": 2.02, "ωB97M-V": 2.19}, {"member": "RuCp₂ [bis(cyclopentadienyl)ruthenium]", "note": "O–H* + RuCp₂ → O–Ru(C₅H₅)* + CpH. Its rate, and any one energy for its whole equation, let the by-product leave as the product takes its settled form, which has more bonds to the face. No barrier to that was searched for, so the rate is an upper limit. In r²SCAN+rVV10 its products lie 0.37 eV above that top, which can matter more to its rate. In r²SCAN+rVV10 that rate is 10^-13.0 s⁻¹.", "r²SCAN+rVV10": 2.7, "rev-vdW-DF2": 2.67, "optB88-vdW": 2.48, "HSE06-D3(BJ)": 2.85, "ωB97M-V": 3.04}]}]}